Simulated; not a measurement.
{"formula": "VO2", "space_group": "P2_1/c", "property": "core-level binding energy in X-ray photoemission", "of": {"line": "O 1s"}, "method": {"name": "r²SCAN+U (U = 1 eV on V) without the valence electrons' spin–orbit coupling, with a core electron taken out of one atom in a supercell of 72 atoms, and the valence electrons relaxed (ΔSCF)", "program": "dft", "known_error": "We have set no line with a U against a measurement. Without one, r²SCAN's own energies in crystals with a gap were usually too high, by up to 1.3 eV for a 1s line and 3.8 for others."}, "notes": ["The spins were started in the crystal's ferromagnetic order.", "Counted from the valence band's top, an energy tells as much of that top as of the atom's charge, and a spectrum that is counted from the Fermi level would lie higher.", "The sites of O are numbered as the structure lists them, and a value without a site is the mean over its atoms.", "The energies are the calculation's own, with no measured line to set their scale. In the supercell, the DFT code's search for a lower state of the electrons was off. Satellites, vibrations and surfaces are left out.", "The remaining notes are on the crystal's structure and ground state.", "A real form can lie above another if it is made at high pressure or temperature. DFT can also misrank two forms, as r²SCAN puts rutile above anatase, and hcp Co above bcc.", "r²SCAN+U can choose the wrong magnetic order, or give one to a crystal that really has none.", "A U can give moments to a compound with one d electron that really has none, as it does the metal SrVO₃, and VO₂, whose ions really pair."], "caution": "The crystal's structure or ground state is in some doubt; see the notes after the results.", "values": {"binding_energy_from_the_valence_band_top_eV": 528.73, "binding_energy_from_the_valence_band_top_by_site_eV": {"O1": 528.68, "O2": 528.79}, "counted_from": "the valence band's top"}, "structure": {"cell": {"a": 5.362, "b": 4.457, "c": 5.35, "beta": 111.94}, "sites": [["V", "4e", 0.2482, 0.01, 0.2364], ["O", "4e", 0.1021, 0.7019, 0.4053], ["O", "4e", 0.4017, 0.2005, 0.6085]], "relaxed_in": "r²SCAN+U (U = 1 eV on V)", "starting_structure": "a measured one from the Crystallography Open Database"}, "ground_state": {"method": "r²SCAN+U", "program": "dft", "energy_above_hull_meV_per_atom": 9, "magnetic_order": "ferromagnetic", "kind_of_order_is_decided_in_this_method": false}, "notes_on_the_results": {"notes": ["The hole leaves the supercell charged. The DFT code adds 0.22 eV for its periodic images, with the electrons' permittivity of 9.6 to 11.2 that it gives in PBEsol+U.", "The remaining notes are on the crystal's structure and ground state.", "The crystal lies 9 meV per atom above another structure of this formula, one from our own calculations in space group P2_1/c too but with its atoms arranged differently.", "The magnetic order is undecided, since the lowest states are too close to rank with confidence.", "The gap depends on the order: in r²SCAN+U and on the same k-points, another state, with opposed spins and no net moment, has a gap that is 0.41 eV wider."]}, "run_times": {"this_property": ["r²SCAN+U single point (12 atoms, 72 k-points, spin-polarised): 14 s on 4 vCPUs (AMD EPYC).", "r²SCAN+U single point (12 atoms, 216 k-points, spin-polarised): 9 s on 16 vCPUs (AMD EPYC).", "PBEsol+U DFPT permittivity and Born charges with their ground state (12 atoms, 256 k-points, 512-point k-mesh for the field's response in a reduced basis, spin-polarised): 3.3 min on 16 vCPUs (AMD EPYC).", "pydefect, image-charge correction: 2 s on 4 vCPUs (AMD EPYC).", "r²SCAN+U ΔSCF core-level binding energy from a ground state and a core-hole run, 2 runs (72 atoms, 12 k-points, spin-polarised): 3.5 to 4.5 min each on 16 vCPUs (AMD EPYC).", "r²SCAN single point (12 atoms, 72 k-points, spin-polarised): 18 s on 4 vCPUs (AMD EPYC).", "r²SCAN ΔSCF core-level binding energy from a ground state and a core-hole run, 2 runs (72 atoms, 36 k-points, spin-polarised): 8.5 to 12 min each on 16 vCPUs (AMD EPYC).", "Together these used 8.5 vCPU-hours."]}}